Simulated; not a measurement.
{"formula": "Ta5Mn24", "space_group": "I-43m", "property": "relaxed structure and formation energy", "method": {"name": "r²SCAN", "program": "dft", "known_error": "On magnetic metals in our tests, it missed measured formation enthalpies by 0.08 eV per atom and volumes by 2% on average. Its competing phases and elements may have used any of our builds. Put on one zero, their energies agreed within 0.13 meV per atom in nine of ten, but about one magnetic run in fifty ended in another state."}, "notes": ["A learned potential took the relaxation's first steps, and DFT finished it. No distortion of lower symmetry was looked for, except any that an order of spins or orbitals brings, so the crystal may be unstable against one.", "The values with spin–orbit coupling rest on a further run, with no atom moved and the spins started along c. All the others leave it out.", "The hull is built from a list of measured and predicted phases of these elements, in the same method. Most of those were relaxed by a learned potential and then loosely by DFT, which in a few left the potential's cell as it was.", "In our tests the cohesive energies of 22 transition metals missed by 0.4 eV per atom on average, and a compound carries its elements' errors in proportion.", "The states at the Fermi level are averaged over about 0.1 eV.", "A label such as Ta1 counts that element's sites, in the structure's order.", "The formation energy is relative to bcc Ta and antiferromagnetic δ-Mn (lower in r²SCAN than its usual form).", "Our list of phases has no other structure of this formula, so none was compared.", "r²SCAN can give a metal moments that are too large, or that the real one lacks, and can choose the wrong order.", "r²SCAN's large moments on Mn made several metals' volumes over 5% too large in our tests."], "caution": "Some of these results are doubtful; see the notes after them.", "values": {"formation_energy_eV_per_atom": 0.012, "energy_above_hull_meV_per_atom": 57, "cohesive_energy_eV_per_atom": 4.03, "band_gap_eV": 0.0, "states_at_fermi_level_per_eV_per_atom": 0.73, "unenhanced_sommerfeld_coefficient_mJ_per_K2_per_mol_of_atoms": 1.72, "density_g_per_cm3": 9.0, "volume_Å3_per_atom": 14.14, "magnetic_order": "antiferromagnetic", "kind_of_order_is_decided_in_this_method": true, "net_moment_μB_per_formula_unit": 0.0, "formation_energy_with_spin_orbit_eV_per_atom": 0.01, "band_gap_with_spin_orbit_eV": 0.0, "states_at_fermi_level_with_spin_orbit_per_eV_per_atom": 0.72, "dimensions_of_bonding": 3, "is_polar": false, "nearest_neighbours_Å": {"Mn–Mn": 2.4, "Ta–Mn": 2.74}, "neighbours": {"Ta1": "12 Mn at 2.88 Å and 4 Ta at 2.95 Å", "Ta2": "15 Mn at 2.74 to 3.07 Å and 1 Ta at 2.95 Å", "Mn1": "8 Mn at 2.40 to 2.84 Å and 4 Ta (2 at 2.85, 1 at 2.88 and 1 at 3.03 Å) [distorted icosahedron]", "Mn2": "11 Mn at 2.44 to 2.84 Å and 2 Ta at 2.74 and 3.07 Å"}, "lowest_mixture_of_other_formulas": [{"formula": "Mn", "share_of_atoms": 0.655}, {"formula": "TaMn", "space_group": "Pm-3m", "share_of_atoms": 0.345, "formation_energy_eV_per_atom": -0.131, "structure_is_by_analogy": true}], "energy_above_that_mixture_meV_per_atom": 57}, "structure": {"cell": {"a": 9.361}, "sites": [["Ta", "2a", 0, 0, 0], ["Ta", "8c", 0.1821, 0.1821, 0.1821], ["Mn", "24g", 0.0907, 0.0907, 0.7199], ["Mn", "24g", 0.1414, 0.1414, 0.4691]], "relaxed_in": "r²SCAN", "before_relaxation": {"source": "a calculated one from the Alexandria database", "space_group": "I-43m", "cell": {"a": 8.865}, "sites": [["Ta", "2a", 0, 0, 0], ["Ta", "8c", 0.1896, 0.1896, 0.1896], ["Mn", "24g", 0.089, 0.089, 0.7141], ["Mn", "24g", 0.1421, 0.1421, 0.4714]]}}, "notes_on_the_results": {"notes": ["In its magnetic order, a distortion strains the crystal by up to 0.5% and shifts atoms by up to 0.06 Å, which is averaged out in the structure that is given."]}, "run_times": {"relaxation_and_ground_state": ["The learned potential PET-OMat, first guess at the structure, which DFT may not use (29 atoms): 8 s on 4 vCPUs (Intel Xeon).", "r²SCAN single point, with its SCF unconverged (29 atoms, 3×3×3 k-mesh, spin-polarised): 4.8 min on 4 vCPUs (AMD EPYC).", "r²SCAN single point, 3 runs (29 atoms, spin-polarised): from 91 s (5×5×5 k-mesh, light settings) to 3.7 min (3×3×3 k-mesh) on 16 vCPUs (Intel Xeon), summing to 7.1 min.", "r²SCAN relaxation, 10 runs (29 atoms, 5×5×5 k-mesh, spin-polarised): from 72 s (6 steps) to 6.7 min (9 steps) on 16 vCPUs, summing to 30 min.", "r²SCAN single point, 90 runs (spin-polarised): from 13 s to 5.9 min (both of those: 29 atoms, 5×5×5 k-mesh, light settings) on 16 vCPUs, summing to 2.5 h.", "r²SCAN single point with band energies (29 atoms, 6×6×6 k-mesh, bands at 95 k-points, spin-polarised): 76 s on 16 vCPUs (AMD EPYC).", "r²SCAN single point with density of states (29 atoms, 45 k-points, 360-point k-mesh for the density of states, spin-polarised): 80 s on 16 vCPUs (Intel Xeon).", "r²SCAN+SOC single point with density of states (29 atoms, 45 k-points, 360-point k-mesh for the density of states): 3.7 min on 16 vCPUs (Intel Xeon).", "Together these used 53 vCPU-hours."]}}